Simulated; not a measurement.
{"formula": "K2S", "space_group": "Fm-3m", "property": "relaxed structure and ground state", "method": {"name": "r²SCAN+rVV10", "program": "dft", "in_general": "The crystal is relaxed with density functional theory in a plane-wave PAW code, using r²SCAN+rVV10, with spin. That is r²SCAN, a meta-GGA functional, with the nonlocal rVV10 term for dispersion forces. DFT starts from a learned potential's guess (PET-MAD or PET-OMat) where that lies near the starting structure, and from the starting structure too where the guess goes far. A few collinear magnetic orders are tried wherever a moment survives, and the relaxation keeps the starting symmetry unless such an order lowers it. All this is at 0 K, for perfectly ordered crystals, without zero-point energy, spin–orbit coupling or a Hubbard U."}, "structure": {"cell": {"a": 7.358}, "sites": [["K", "8c", 0.25, 0.25, 0.25], ["S", "4a", 0, 0, 0]], "relaxed_in": "r²SCAN+rVV10", "starting_structure": "a measured one from the Crystallography Open Database", "before_relaxation": {"space_group": "Fm-3m", "cell": {"a": 7.391}, "sites": [["K", "8c", 0.25, 0.25, 0.25], ["S", "4a", 0, 0, 0]]}}, "values": {"volume_Å3_per_atom": 33.2, "density_g_per_cm3": 1.84, "formation_energy_eV_per_atom": -1.27, "cohesive_energy_eV_per_atom": 2.91, "band_gap_eV": 2.69, "least_direct_gap_eV": 2.91, "magnetic_order": "none"}, "measured": ["Measured at an unlisted temperature: a = 7.391 Å (Zintl et al., Zeitschrift für Elektrochemie und angewandte physikalische Chemie 40, 588, 1934; COD 1011375). Cells that old were often given in kX units, and so may be 0.2% too short. The relaxed volume is 1.3% smaller."], "notes_on_the_results": {"notes": ["Relaxed K₂S: space group Fm-3m, 3 atoms in the primitive cell, 33.20 Å³ per atom, 1.84 g/cm³", "Neighbours: K has 4 S at 3.19 Å [KS₄ tetrahedron]. S has 8 K at 3.19 Å [SK₈ cube]. The shortest K–K distance is 3.68 Å.", "Formation energy: −1.270 eV per atom, from bcc K (space group Im-3m) and orthorhombic S₈ (space group Fddd).", "Cohesive energy: 2.91 eV per atom, from free atoms. The elements' own are K 0.92, S 3.08. The calculated values leave out spin–orbit coupling, which lowers the cohesive energy of this crystal by 0.01 eV per atom, to 2.90. That estimate has only the changes in the elements' own cohesive energies.", "Magnetism: no moments survive from a start with parallel spins.", "Band gap (r²SCAN+rVV10): 2.69 eV, indirect, from X to Γ. The least direct gap is 2.91 eV, at Γ."]}, "run_times": {"this_calculation": ["r²SCAN+rVV10 single point, 2 runs (3 atoms): 2 s (7×7×7 k-mesh) and 6 s (5×5×5 k-mesh, spin-polarised) on 4 vCPUs (AMD EPYC).", "r²SCAN+rVV10 relaxation (3 atoms, 5×5×5 k-mesh, 4 steps): 7 s on 4 vCPUs (AMD EPYC).", "r²SCAN+rVV10 single point with band energies, 2 runs (3 atoms, 5×5×5 k-mesh): 2 s (bands at 30 k-points) and 2 s (bands at 5 k-points) on 4 vCPUs (AMD EPYC).", "Together these used 76 vCPU-seconds."]}}